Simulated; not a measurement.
{"formula": "SnSbF5", "space_group": "Cc", "property": "relaxed structure and formation energy", "method": {"name": "r²SCAN", "program": "our DFT code", "known_error": "On oxides and halides in our tests, it missed measured formation enthalpies by 0.07 eV per atom and volumes by 1% on average. Its competing phases and elements may have used any of our builds. Put on one zero, their energies agreed within 0.13 meV per atom in nine of ten, but about one magnetic run in fifty ended in another state."}, "notes": ["The values with spin–orbit coupling rest on a further run, with no atom moved. All the others leave it out. In our tests on six compounds, our DFT code and VASP differed by 0.01 eV per atom on average in the coupling's effect on the formation energy.", "The hull is built from a list of measured and predicted phases of these elements, in the same method. Most of those were relaxed by a learned potential and then loosely by DFT, which in a few left the potential's cell as it was.", "A label such as F1 counts that element's sites, in the structure's order.", "The gap of a halide in r²SCAN is typically 25 to 35% too narrow, by our tests."], "caution": "Some of these results are doubtful; see the notes after them.", "structure": {"cell": {"a": 7.699, "b": 6.917, "c": 9.104, "beta": 101.02}, "sites": [["Sn", "4a", 0, 0.0091, 0], ["Sb", "4a", -0.0103, 0.5242, 0.7882], ["F", "4a", 0.0809, 0.2272, 0.8633], ["F", "4a", -0.0393, 0.2125, 0.1642], ["F", "4a", 0.1152, 0.4486, 0.6352], ["F", "4a", 0.2395, 0.6439, 0.8765], ["F", "4a", 0.2755, 0.0657, 0.1148]], "relaxed_in": "r²SCAN", "before_relaxation": {"source": "a calculated one from the Alexandria database", "space_group": "Cc", "cell": {"a": 8.168, "b": 7.633, "c": 8.589, "beta": 95.77}, "sites": [["Sn", "4a", 0, 0.0305, 0], ["Sb", "4a", 0.0086, 0.4531, 0.7029], ["F", "4a", 0.0419, 0.1667, 0.7769], ["F", "4a", 0.0501, 0.2995, 0.1042], ["F", "4a", 0.0587, 0.35, 0.5011], ["F", "4a", 0.2521, 0.4568, 0.7545], ["F", "4a", 0.2588, 0.0089, 0.0336]]}}, "values": {"formation_energy_eV_per_atom": -2.421, "energy_above_hull_meV_per_atom": 33, "cohesive_energy_eV_per_atom": 3.88, "band_gap_eV": 4.11, "gap_is_direct": false, "least_direct_gap_eV": 4.39, "density_g_per_cm3": 4.68, "volume_Å3_per_atom": 16.99, "magnetic_order": "none", "formation_energy_with_spin_orbit_eV_per_atom": -2.409, "band_gap_with_spin_orbit_eV": 4.05, "least_direct_gap_with_spin_orbit_eV": 4.3, "dimensions_of_bonding": 3, "is_polar": true, "nearest_neighbours_Å": {"Sb–F": 1.91, "Sn–F": 2.12}, "neighbours": {"Sn": "4 F (2 at 2.12, 1 at 2.21 and 1 at 2.30 Å) [SnF₄, all to one side, with angles of 76 to 146°]", "Sb": "5 F at 1.91 to 2.24 Å", "F1, F2, F4 and F5": "1 Sn at 2.12 to 2.30 Å and 1 Sb at 2.11 to 2.24 Å (Sn–F–Sb 132 to 158°)", "F3": "1 Sb at 1.91 Å"}, "shortest_distances_of_other_pairs_Å": {"Sn–Sb": 3.86}, "lowest_mixture_of_other_formulas": [{"formula": "Sn3F8", "space_group": "P2_1/c", "share_of_atoms": 0.524, "formation_energy_eV_per_atom": -2.574, "structure_is_from": "the Materials Project"}, {"formula": "SbF3", "space_group": "Ama2", "share_of_atoms": 0.444, "formation_energy_eV_per_atom": -2.482, "structure_is_from": "the Materials Project"}, {"formula": "Sb", "share_of_atoms": 0.032}], "energy_above_that_mixture_meV_per_atom": 30}, "notes_on_the_results": {"notes": ["DFT reaches this structure both by itself and after a learned potential has taken the relaxation's first steps. No distortion of lower symmetry was looked for, except any that an order of spins or orbitals brings, so the crystal may be unstable against one.", "The crystal's relaxation moved far from the starting structure.", "Through its 4 F, Sn shares corners with 4 Sb. Through its 5 F, Sb shares corners with 4 Sn.", "The formation energy is relative to grey Sn, rhombohedral Sb and F₂ molecules.", "The crystal lies 33 meV per atom above another structure of this formula, one built by analogy with a form of BaSbF₅, in space group Pbcm. That structure has a formation energy of −2.454 eV per atom and 16.7 Å³ per atom, and is listed with 28 atoms in its primitive cell. On its own mesh of k-points, that structure's gap is 4.6 eV in r²SCAN.", "No moments survive from a start with parallel spins.", "The band gap is indirect, from Γ to the zone-boundary point k = (0.5, 0.5, 0). The least direct gap lies at a point near k = (0, 0.33, 0). Here k is in the reciprocal axes of the conventional cell."]}, "run_times": {"relaxation_and_ground_state": ["The learned potential PET-MAD, first guess at the structure, which DFT may not use (14 atoms): 14 s on 4 vCPUs (Intel Xeon).", "Our DFT code, r²SCAN single point, 4 runs (14 atoms): from 9 s (30 k-points) to 21 s (147 k-points) on 4 vCPUs (AMD EPYC), summing to 69 s.", "Our DFT code, r²SCAN relaxation, 3 runs (14 atoms): from 31 s (30 k-points, 9 steps) to 1.7 min (36 k-points, 27 steps) on 4 vCPUs (AMD EPYC), summing to 3.7 min.", "Our DFT code, r²SCAN relaxation, 2 runs (14 atoms, 48 k-points, 2 steps): 6 to 7 s each on 16 vCPUs (AMD EPYC).", "Our DFT code, r²SCAN single point with band energies (14 atoms, 48 k-points, bands at 74 k-points): 11 s on 16 vCPUs (AMD EPYC).", "Our DFT code, r²SCAN single point with band energies, 2 runs (14 atoms, 48 k-points): 21 s (bands at 17 k-points) and 22 s (bands at 38 k-points) on 4 vCPUs (AMD EPYC).", "Our DFT code, r²SCAN+SOC single point with band energies (14 atoms, 30 k-points, bands at 12 k-points): 12 s on 16 vCPUs (AMD EPYC).", "Together these used 33 vCPU-minutes."]}}